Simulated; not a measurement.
{"step": "chain-C6* → CCCCC* + C*", "abbreviations": {"chain-C6": "a chain of bare carbon atoms, C6"}, "face": "Rh(211)", "about": "Part of a survey of atoms and small clusters of C, B, Si and P, some with N or O, which a precursor or co-reactant might leave in the thermal atomic layer deposition of Rh on itself. The slab was cut from the crystal at rev-vdW-DF2's lattice (a = 3.811 Å), and is 8.4 Å thick, with its lowest 50% of atoms held. It has (111) terraces three atoms wide, between (100) steps. In rev-vdW-DF2's tests of this slab with Cl, CO and an adatom, a finer k-mesh than the energies' moved an energy of adsorption by up to 0.02 eV (1.3%), a wider cell (where the site was the same) by 0.006 eV (0.4%), and more held layers by 0.03 eV (1.7%), where the percentages are of those energies' mean size. The clean slab has no moment in rev-vdW-DF2, but r²SCAN+rVV10 has a magnetic state that is 2 meV an atom lower, which isn't used.", "method": "Plane-wave PAW DFT in our DFT code. rev-vdW-DF2 made the structures and vibrations, from starts that learned potentials proposed, and r²SCAN+rVV10, optB88-vdW and RPBE are single points on those structures. optB88-vdW is close kin to rev-vdW-DF2, so their agreement shows little, and RPBE has no dispersion, so it binds large fragments too weakly. A star marks what is adsorbed. Each fragment is alone in its cell on a clean face, where a film that grows is crowded and rough. Energies are electronic, with no zero-point energy unless they say so. The slab is Rh72, with its lowest 36 atoms held, in a cell of 1.07 nm² by 22.5 Å, with a dipole correction. Its k-mesh is 2×2 shifted for structures and 3×3 for energies, which are extrapolated from a Gaussian smearing of 0.2 eV. Each energy had a search for lower electronic states. rev-vdW-DF2's also tested for a magnet, and the other methods have spin only where it found one. Wavenumbers are with the slab held still, so by the reduced mass the stretch of a bond to one of its atoms is too low, by up to about half where that atom is much the lighter. Reactants and products are each at their lowest found, and apart, from runs that aren't among those timed here. Atoms count as bonded within 1.22 times the sum of their covalent radii plus 0.1 Å, and hollows of different stacking aren't told apart.", "search": "The learned potential PET-MAD began 18 scans and 40 guesses with the bonds half made, and refined the lowest, which it also tried at 24 other places. Another learned potential climbed from 32 copies of the lowest tops. DFT tried 4 of the lowest paths, and a lower one may exist. Moves between sites and conformers are taken to be faster than the step. One calculator jumped between all these structures, which is the likely cause of any warning on its trajectory's energy.", "known_errors": ["Against 15 barriers of small molecules on Ru, Rh, Ir and NiAl, derived from measurements (three are those of functionals that match molecular beams, one of them RPBE), the mean absolute error was 0.41 eV (46% of the mean size) in rev-vdW-DF2, 0.50 (55%) in r²SCAN+rVV10, 0.35 (39%) in optB88-vdW and 0.16 (18%) in RPBE. On average rev-vdW-DF2 put the 7 from the gas 0.56 eV (77%) too low, the 5 splittings on the surface 0.29 eV (31%) too low and the 3 recombinations 0.28 eV (22%) too high. In rev-vdW-DF2, 29 differences between them of over 0.2 eV (0.87 on average) were 58% off, and 86% had the right sign. So rev-vdW-DF2 missed our pass mark (0.2 eV and 25%, with differences under 50% off and 85% right in sign). RPBE met it. Trends between faces are barely tested. No measured case had a halogen, a precursor or a large ligand, or was on Mo or a silicide.", "No measured case had B, Si, P, a bare cluster or a C–C scission, and the error in an energy of formation grows with each atom.", "A random 162 steps were searched again on PET-MAD alone, about three times as hard and from another seed. In rev-vdW-DF2 its top was over 0.1 eV lower (about 14% of a typical barrier) in 24, and that much higher in 11. Only 10 of the lower ones were converged saddles that lead to the products, and those were at most 0.5 eV lower.", "As a test of the program alone, VASP made r²SCAN+rVV10 single points on the same structures for 1099 steps of smaller fragments without spin. Its barriers differed from our DFT code's by a mean 0.004 eV (0.6% of their mean size), and by at most 0.03."], "outcome": "The top is a saddle that was converged on DFT's forces, with a negative curvature along its mode. DFT relaxations from its two sides gave the structures before and after it. Those could stop at 0.05 eV/Å, so either may be a shelf and no true minimum.", "top_above_the_reactants_eV": {"rev-vdW-DF2": 1.12, "r²SCAN+rVV10": 1.11, "optB88-vdW": 1.12, "RPBE": 1.12, "range": "0.01 eV, 1% of their mean size (0.01 eV without RPBE)"}, "reaction_energy_eV": {"rev-vdW-DF2": -0.32, "r²SCAN+rVV10": -0.49, "optB88-vdW": -0.27, "RPBE": -0.28, "range": "0.22 eV, 65% of their mean size (0.22 eV without RPBE)", "signs": "agree"}, "rates": {"about": "By transition-state theory, at kT/h over the highest in free energy of the top and the two sides, with no tunnelling, diffusion or count of equivalent paths. Where two fragments meet, a constant is per site, and is to be multiplied by both coverages. The adsorbate's atoms vibrate harmonically on a rigid slab, with imaginary modes and those under 50 cm⁻¹ raised to that, which understates the entropy of what is loosely bound.", "°C": [200, 300, 400], "forward": {"rev-vdW-DF2_zero_point_change_to_the_top_eV": -0.05, "rev-vdW-DF2_prefactor_over_the_top_at_300_°C_per_s": "1.0e+13", "log10_rate_constant_per_s": {"rev-vdW-DF2": [1.5, 3.6, 5.0], "r²SCAN+rVV10": [1.6, 3.7, 5.1], "optB88-vdW": [1.5, 3.6, 5.0], "RPBE": [1.5, 3.5, 5.0], "range": [0.1, 0.2, 0.1], "range_without_RPBE": [0.1, 0.1, 0.1]}}, "backward": {"rev-vdW-DF2_zero_point_change_to_the_top_eV": -0.04, "rev-vdW-DF2_prefactor_over_the_top_at_300_°C_per_s": "1.9e+13", "log10_rate_constant_per_s": {"rev-vdW-DF2": [-1.7, 1.0, 2.9], "r²SCAN+rVV10": [-3.4, -0.4, 1.7], "optB88-vdW": [-1.2, 1.4, 3.2], "RPBE": [-1.3, 1.3, 3.1], "range": [2.2, 1.8, 1.5], "range_without_RPBE": [2.2, 1.8, 1.5]}}}, "in_rev-vdW-DF2": {"apart": {"chain-C6*": "C to 4 Rh (×2); C to 2 Rh (×4)", "C*": "C to 5 Rh", "CCCCC*": "C to 3 Rh (×3); C to 2 Rh (×2)"}, "along_the_path": {"before": {"eV_against_the_top_on_the_structures_mesh": -1.1, "parting_C5–C6_Å": 1.43, "bonded": "C to 4 Rh (×2); C to 2 Rh (×4)"}, "top": {"eV_against_the_top_on_the_structures_mesh": 0.0, "parting_C5–C6_Å": 2.1, "bonded": "C to 2 Rh (×4); C to 3 Rh; C to 4 Rh"}, "after": {"eV_against_the_top_on_the_structures_mesh": -0.74, "parting_C5–C6_Å": 3.05, "bonded": "C to 2 Rh (×4); C to 3 Rh; C to 5 Rh"}}, "at_the_top": {"bonds_to_the_slab_Å": {"C1–Rh(s)": [1.91, 1.96], "C2–Rh(s)": [2.1, 2.17], "C3–Rh(s)": [2.11, 2.16], "C4–Rh(s)": [2.03, 2.32], "C5–Rh(s)": [1.99, 2.13, 2.45], "C6–Rh(s)": [1.96, 1.99, 2.02, 2.13]}, "own_bonds_Å": {"C1–C2": 1.4, "C2–C3": 1.46, "C3–C4": 1.43, "C4–C5": 1.37}, "bader_charge_e": -1.44, "bader_charges_e": {"C1": -0.3, "C2": -0.16, "C3": -0.14, "C4": -0.24, "C5": -0.18, "C6": -0.43}, "work_function_eV": {"clean": 5.15, "with_it": 5.3}, "d_band_centre_of_the_bonded_atoms_when_clean_eV": -1.77, "largest_move_of_a_slab_atom_Å": 0.18, "wavenumbers_cm-1": "461i 191 289 321 357 384 407 418 440 445 486 510 536 595 828 1076 1247 1433", "structure_Å": "C1 0.00 0.00 0.32; C2 -0.26 1.36 0.51; C3 -1.66 1.77 0.65; C4 -2.02 3.15 0.53; C5 -2.93 4.17 0.48; C6 -4.87 3.52 -0.03; Rh(s) 1.00 -0.16 -1.36; Rh(s) -0.46 -1.85 0.10; Rh(s) -1.17 1.59 -1.44; Rh(s) 1.23 2.39 -0.54; Rh(s) -2.61 -0.03 0.11; Rh(s) -3.26 3.28 -1.42; Rh(s) -0.76 4.22 -0.64; Rh(s) -2.93 5.86 -0.56; Rh(s) -5.34 5.00 -1.32; Rh(s) -6.81 3.28 0.09; Rh(s) -4.71 1.55 0.08"}}, "run_times": ["a search for a fragment's poses with the learned potential PET-MAD (78 atoms): 722 s on 16 vCPUs (Intel Xeon).", "a search for a step's saddles with the learned potential PET-MAD (78 atoms): 403 s on 16 vCPUs (AMD EPYC).", "rev-vdW-DF2 search for a saddle and its ends in our DFT code, with the learned potential PET-MAD choosing the steps, 2 runs (78 atoms): 390 to 879 s each on 16 vCPUs (AMD EPYC, Intel Xeon).", "rev-vdW-DF2 relaxation of a slab in our DFT code (72 atoms): 34 s on 16 vCPUs (AMD EPYC).", "rev-vdW-DF2 single point on a slab in our DFT code, with a search for lower electronic states, 3 runs (72 to 78 atoms): 15 to 1,196 s each on 16 vCPUs (AMD EPYC, Intel Xeon).", "r²SCAN+rVV10 single point on a slab in our DFT code, with a search for lower electronic states, 2 runs (72 to 78 atoms): 139 to 214 s each on 16 vCPUs (AMD EPYC).", "optB88-vdW single point on a slab in our DFT code, with a search for lower electronic states, 2 runs (72 to 78 atoms): 33 to 66 s each on 16 vCPUs (AMD EPYC, Intel Xeon).", "RPBE single point on a slab in our DFT code, with a search for lower electronic states, 2 runs (72 to 78 atoms): 38 to 136 s each on 16 vCPUs (AMD EPYC, Intel Xeon).", "searches for saddles and their ends with a learned potential, and not DFT (78 atoms): 7 s on one shared H100.", "rev-vdW-DF2 force constants of an adsorbate by finite differences in our DFT code (78 atoms): 2,169 s on 16 vCPUs (Intel Xeon)."]}